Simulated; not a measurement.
{"property": "hyperfine couplings of a paramagnetic defect, as ESR and ENDOR would see them", "host": "β-Ga₂O₃", "formula": "Ga2O3", "defect": "Li on a site of Ga next to an interstitial H", "symbol": "Li_Ga–H_i", "charge": 1, "spin_S": "1", "lies_on": "site 1 of Ga's 2 kinds (4 O at a mean 1.84 Å in the crystal)", "method": "Every coupling is calculated by DFT, and not measured, in the plane-wave PAW program VASP 6.6.1 (a patched build), with the tensors as in Szász, Hornos, Marsman and Gali (Phys. Rev. B 88, 075202). Each is under its method's name: the screened hybrid HSE06; DD-PBE0, an unscreened hybrid with a share of 1/ε∞ = 0.265 of exact exchange (with ε∞ from r²SCAN in our DFT code); the meta-GGA r²SCAN; or the GGA PBEsol. With less exact exchange a trapped carrier tends to spread further. The cell has 170 sites, on r²SCAN's lattice from our DFT code, with the Γ point alone, a cutoff of 435 eV and the PAW files Ga_d_GW, H, Li_sv_GW and O. The starting structure and the spin came from an earlier search over sites, shapes and spins, in r²SCAN and HSE06 in our DFT code. HSE06 relaxed it at that spin, aiming at forces under 0.05 eV/Å. Each method was then made self-consistent at that one structure and spin, from HSE06's orbitals. The contact term includes VASP's perturbative term for the core's polarisation at O, which VASP finds with a GGA's potential in every method. It leaves out the frozen core's polarisation at Ga. No zero-field splitting is given, since this method can't give one for spins on heavier atoms or on separate anions. The calculation is scalar-relativistic, with no spin–orbit coupling, and so has no g shift and no orbital term. It has no vibrations either. Nuclear spins, moments and abundances are from EasySpin's table, after Stone (IAEA INDC(NDS)-0658 and 0650).", "lab_check": "For nuclei other than transition-metal guests' own, the method passed its check against 73 measured couplings of 45 centres: HSE06's median error in a coupling's size was 7%, with 65 within 30%. DD-PBE0's was 7%, r²SCAN's 10% and PBEsol's 19%. HSE06's median error in 16 measured quadrupole couplings' sizes was 8%, and 58 of 71 centres had the point group of their source's model. Signs weren't checked, and many of the measured values were read from abstracts or from others' tables. Another 8 measured centres have no finished calculation.", "known_error": "In tests in HSE06 on a few centres, the largest coupling of the atom with the most spin changed by up to 7% in a cell twice as large (5 centres, in SiC, AlN, Si₃N₄ and HfO₂), by up to 3% with a higher cutoff and finer grids (9 centres), and by under 1% when relaxed further (10). In the first two of those tests, weaker couplings changed by up to 11% and 6%. All of those were at the Γ point. For five more centres in smaller cells of InGaZnO₄, In₂O₃ and ZnO, three of them at a mean-value point, the higher cutoff and finer grids changed none by over 4%. In narrower gaps the spin reaches further, and the errors are larger: for Se⁺ in Si, in PBEsol, 512 sites on a mesh changed the nearest Si's coupling by about 20%, and a weaker one by over a factor of two. Each PAW file was tested on a few small radicals or free ions, against all-electron X2C in PySCF in the same functional, with the coupling's operator by our own code. Each isotope below has VASP's error in a for the worst test with s-like spin, and for the worst with pure p or d spin, whose a comes from polarisation alone, where there was such a test. Those errors are percentages of the all-electron HSE06 value, and a positive one lies on the side away from zero. With p or d spin, much of r²SCAN's and PBEsol's difference from HSE06 in a is this error in the core's treatment, so b and the atoms' spins compare the functionals more fairly. The field gradients weren't tested in that way. Quadrupole couplings of B, Zn, Ga, Ge and In may be somewhat off. Searching 61 defects again, with three times the random moves, found a lower state at 7 of their 183 stable charges (4%).", "definitions": "Couplings are for H = S·A·I, with the state's whole spin S, and include the sign of the isotope's magnetic moment. The isotropic part a is the contact term. The axial part b is half of the dipolar principal value of largest size, so an axial tensor has a + 2b along its axis and a − b across it. At g = 2, 28.0 MHz splits a line by 1 mT. Vzz is the electric field gradient's principal value of largest size, and η is |Vxx − Vyy|/|Vzz|. In the methods other than HSE06, b and Vzz are from the principal values whose axes lie nearest to HSE06's. An atom's spin is the net spin, in electrons, of all the space that is nearer to it than to any other atom, so a vacancy's is shared among its neighbours. The parts by angular momentum are those within its PAW sphere, which misses much of a diffuse orbital and can take in some of a neighbour's. Places are in Å from the defect's middle. They and the axes are in the Cartesian frame of the primitive cell below. A small v is a vacancy.", "notes": ["Another state, with S = 0, was relaxed too, and in HSE06 lies 0.20 eV above this one.", "The quadrupole coupling of Li may be somewhat too large. "], "structure_in_HSE06": {"in_words": "One H lies between the sites, with 1 O at 0.97 Å. One Li lies on a 4-fold site of Ga, with 4 O at 1.84 to 1.96 Å and 1 H at 2.11 Å. Those two atoms are 2.11 Å apart.", "atoms_as_element_x_y_z_spin": ["H -0.67 -0.01 -0.81 0.00", "Li 0.67 0.01 0.81 -0.01", "O 0.25 0.00 -1.11 0.01", "O -0.74 0.01 1.99 0.00", "O 1.69 1.57 1.06 0.80", "O 1.69 -1.55 1.05 0.80", "O -2.18 -1.49 0.04 0.00", "O -2.18 1.51 0.04 0.00", "Ga 0.58 -1.55 -2.36 0.00", "Ga 0.58 1.55 -2.35 0.00", "Ga -2.70 1.53 -1.72 0.00", "Ga -2.71 -1.53 -1.72 0.00"]}, "spin_on_all_atoms_by_element": {"HSE06": {"Ga": -0.04, "H": 0.0, "Li": -0.01, "O": 2.05}, "DD-PBE0": {"Ga": -0.04, "H": 0.0, "Li": -0.01, "O": 2.05}, "r²SCAN": {"Ga": -0.04, "H": 0.0, "Li": -0.01, "O": 2.05}, "PBEsol": {"Ga": -0.03, "H": 0.0, "Li": -0.01, "O": 2.04}}, "isotopes": {"⁷Li": {"I": "3/2", "γ/2π_MHz/T": 16.548, "Q_barn": -0.04, "natural_abundance_percent": 92.41, "tests_on_radicals": {"with s-like spin": {"all_electron_a_in_HSE06_MHz": 385, "VASP's_error_percent": {"HSE06": -5, "r²SCAN": -7, "PBEsol": -4}}}}, "¹H": {"I": "1/2", "γ/2π_MHz/T": 42.577, "natural_abundance_percent": 99.9885, "tests_on_radicals": {"with s-like spin": {"all_electron_a_in_HSE06_MHz": 1440, "VASP's_error_percent": {"HSE06": 0, "r²SCAN": 1, "PBEsol": 0}}}}, "¹⁷O": {"I": "5/2", "γ/2π_MHz/T": -5.774, "Q_barn": -0.0256, "natural_abundance_percent": 0.038, "tests_on_radicals": {"with s-like spin": {"all_electron_a_in_HSE06_MHz": -275, "VASP's_error_percent": {"HSE06": 3, "r²SCAN": 15, "PBEsol": 6}}, "with pure p spin": {"all_electron_a_in_HSE06_MHz": -58.8, "VASP's_error_percent": {"HSE06": 5, "r²SCAN": 69, "PBEsol": 19}}, "VASP's_error_in_b_in_HSE06_percent": 2}}, "⁶⁹Ga": {"I": "3/2", "γ/2π_MHz/T": 10.248, "Q_barn": 0.171, "natural_abundance_percent": 60.108, "tests_on_radicals": {"with s-like spin": {"all_electron_a_in_HSE06_MHz": 1783, "VASP's_error_percent": {"HSE06": -1, "r²SCAN": -3, "PBEsol": 0}}, "with pure p spin": {"all_electron_a_in_HSE06_MHz": -310, "VASP's_error_percent": {"HSE06": 22, "r²SCAN": 31, "PBEsol": 5}}, "VASP's_error_in_b_in_HSE06_percent": -2}}}, "about_the_shells": "No symmetry was imposed on the runs. The approximate point group has those of the crystal's operations that keep the nearby atoms within 0.07 Å (0.2 Å in a flexible network, if its bonds match), and the main spins and their couplings within 15%, in HSE06 or on a mesh if one was run. Spins and tensors are averaged over it, since the supercell and its k-point often have less symmetry than the defect. Where they split like nuclei by more than that, the group found is too low. A shell is the nuclei of one element that lie about as far from the defect's middle and whose principal values match within about 5% of the largest, by symmetry or by chance. Its values are their mean, and its place, neighbours and axis are those of one of them. Only the defect's own atoms, those with the most spin and the most strongly coupled are given, and none that lies nearly as close to the defect's image in the next cell. The values are for one frozen structure, whose spin can be gathered on fewer atoms than ESR finds. A real centre that hops or tunnels between like distortions shows their average, and one on another of the host's sites may differ.", "approximate_point_group": "Cs", "shells": [{"nucleus": "⁷Li", "count": 1, "role": "the defect's own", "place_Å": "0.67 0.01 0.81", "from_the_nearest_atom_with_the_most_spin_Å": 1.88, "neighbours": "4 O at 1.84 to 1.96 Å and 1 H at 2.11 Å", "spin_on_each_atom": {"HSE06": -0.006, "DD-PBE0": -0.006, "r²SCAN": -0.008, "PBEsol": -0.005}, "spin_in_its_sphere_in_HSE06": {"s": -0.001, "p": -0.002}, "isotropic_a_MHz": {"HSE06": -3.57, "DD-PBE0": -3.65, "PBEsol": -2.49}, "axial_b_MHz": {"HSE06": 1.54, "DD-PBE0": 1.56, "r²SCAN": 1.38, "PBEsol": 1.16}, "principal_values_in_HSE06_MHz": [-6.11, -4.11, -0.5], "axis_of_b_in_HSE06": "0.00 1.00 0.00", "quadrupole_coupling_eQVzz/h_MHz": {"HSE06": 0.18, "DD-PBE0": 0.18, "r²SCAN": 0.17, "PBEsol": 0.14}}, {"nucleus": "¹H", "count": 1, "role": "the defect's own", "place_Å": "-0.67 -0.01 -0.81", "from_the_nearest_atom_with_the_most_spin_Å": 3.39, "neighbours": "1 O at 0.97 Å", "spin_on_each_atom": {"HSE06": 0.0, "DD-PBE0": 0.0, "r²SCAN": 0.0, "PBEsol": 0.0}, "isotropic_a_MHz": {"HSE06": -0.25, "DD-PBE0": -0.25, "r²SCAN": -0.37, "PBEsol": -0.33}, "axial_b_MHz": {"HSE06": 1.11, "DD-PBE0": 1.12, "r²SCAN": 1.03, "PBEsol": 0.91}, "principal_values_in_HSE06_MHz": [1.97, -1.57, -1.15], "axis_of_b_in_HSE06": "0.83 0.00 0.56"}, {"nucleus": "¹⁷O", "count": 2, "role": "the one with the most spin in HSE06", "place_Å": "1.69 -1.55 1.05", "neighbours": "1 Li at 1.88 Å and 2 Ga at 1.89 to 2.00 Å", "spin_on_each_atom": {"HSE06": 0.799, "DD-PBE0": 0.81, "r²SCAN": 0.724, "PBEsol": 0.613}, "spin_in_its_sphere_in_HSE06": {"s": 0.013, "p": 0.651}, "isotropic_a_MHz": {"HSE06": -31.2, "DD-PBE0": -31.9, "r²SCAN": -51.2, "PBEsol": -17.1}, "core's_part_of_a_in_HSE06_MHz": 52.4, "axial_b_MHz": {"HSE06": -61.4, "DD-PBE0": -62.2, "r²SCAN": -56.3, "PBEsol": -46.7}, "principal_values_in_HSE06_MHz": [-154, 30.8, 29.6], "axis_of_b_in_HSE06": "-0.23 -0.05 0.97", "quadrupole_coupling_eQVzz/h_MHz": {"HSE06": -12.0, "DD-PBE0": -12.2, "r²SCAN": -10.4, "PBEsol": -7.7}, "η_in_HSE06": 0.55}, {"nucleus": "¹⁷O", "count": 2, "place_Å": "1.16 1.53 3.44", "from_the_nearest_atom_with_the_most_spin_Å": 2.44, "neighbours": "3 Ga at 1.85 to 2.01 Å", "spin_on_each_atom": {"HSE06": 0.16, "DD-PBE0": 0.153, "r²SCAN": 0.192, "PBEsol": 0.221}, "spin_in_its_sphere_in_HSE06": {"s": 0.006, "p": 0.142}, "isotropic_a_MHz": {"HSE06": -20.6, "DD-PBE0": -20.6, "r²SCAN": -23.8, "PBEsol": -15.2}, "core's_part_of_a_in_HSE06_MHz": 11.9, "axial_b_MHz": {"HSE06": -14.0, "DD-PBE0": -13.5, "r²SCAN": -16.3, "PBEsol": -17.9}, "principal_values_in_HSE06_MHz": [-48.6, -6.6, -6.48], "axis_of_b_in_HSE06": "-0.24 -0.02 0.97", "quadrupole_coupling_eQVzz/h_MHz": {"HSE06": 2.81, "DD-PBE0": 2.93, "r²SCAN": 2.15, "PBEsol": 1.76}, "η_in_HSE06": 0.11}, {"nucleus": "⁶⁹Ga", "count": 2, "place_Å": "0.64 -3.06 0.61", "from_the_nearest_atom_with_the_most_spin_Å": 1.89, "neighbours": "4 O at 1.82 to 1.89 Å", "spin_on_each_atom": {"HSE06": -0.006, "DD-PBE0": -0.006, "r²SCAN": -0.006, "PBEsol": -0.004}, "spin_in_its_sphere_in_HSE06": {"s": -0.005, "p": -0.01, "d": 0.005}, "isotropic_a_MHz": {"HSE06": -38.3, "DD-PBE0": -38.2, "r²SCAN": -39.1, "PBEsol": -34.3}, "axial_b_MHz": {"HSE06": 0.61, "DD-PBE0": 0.61, "r²SCAN": 0.68, "PBEsol": 0.71}, "principal_values_in_HSE06_MHz": [-39.4, -38.6, -37.1], "axis_of_b_in_HSE06": "-0.27 -0.05 0.96", "quadrupole_coupling_eQVzz/h_MHz": {"HSE06": 23.5, "DD-PBE0": 23.9, "r²SCAN": 20.7, "PBEsol": 17.8}, "η_in_HSE06": 0.95}, {"nucleus": "⁶⁹Ga", "count": 2, "place_Å": "3.68 -1.52 1.27", "from_the_nearest_atom_with_the_most_spin_Å": 2.0, "neighbours": "6 O at 1.93 to 2.07 Å", "spin_on_each_atom": {"HSE06": -0.006, "DD-PBE0": -0.006, "r²SCAN": -0.007, "PBEsol": -0.005}, "spin_in_its_sphere_in_HSE06": {"s": -0.004, "p": -0.006}, "isotropic_a_MHz": {"HSE06": -29.3, "DD-PBE0": -29.1, "r²SCAN": -30.7, "PBEsol": -29.4}, "axial_b_MHz": {"HSE06": -0.25, "DD-PBE0": -0.26, "r²SCAN": -0.29, "PBEsol": -0.25}, "principal_values_in_HSE06_MHz": [-29.8, -29.2, -29.0], "axis_of_b_in_HSE06": "0.85 0.40 -0.34", "quadrupole_coupling_eQVzz/h_MHz": {"HSE06": 11.0, "DD-PBE0": 11.1, "r²SCAN": 10.8, "PBEsol": 11.3}, "η_in_HSE06": 0.68}, {"nucleus": "⁶⁹Ga", "count": 1, "place_Å": "2.11 0.01 3.89", "from_the_nearest_atom_with_the_most_spin_Å": 3.25, "neighbours": "4 O at 1.82 to 1.85 Å", "spin_on_each_atom": {"HSE06": -0.004, "DD-PBE0": -0.004, "r²SCAN": -0.004, "PBEsol": -0.002}, "spin_in_its_sphere_in_HSE06": {"s": -0.002, "p": -0.004, "d": 0.002}, "isotropic_a_MHz": {"HSE06": -20.9, "DD-PBE0": -20.1, "r²SCAN": -27.2, "PBEsol": -25.9}, "axial_b_MHz": {"HSE06": 0.43, "DD-PBE0": 0.42, "r²SCAN": 0.59, "PBEsol": 0.65}, "principal_values_in_HSE06_MHz": [-21.4, -21.2, -20.0], "axis_of_b_in_HSE06": "-0.20 0.00 0.98", "quadrupole_coupling_eQVzz/h_MHz": {"HSE06": -18.6, "DD-PBE0": -18.6, "r²SCAN": -18.2, "PBEsol": -18.1}, "η_in_HSE06": 0.68}, {"nucleus": "⁶⁹Ga", "count": 2, "place_Å": "2.10 3.06 3.93", "from_the_nearest_atom_with_the_most_spin_Å": 3.26, "neighbours": "4 O at 1.83 to 1.86 Å", "spin_on_each_atom": {"HSE06": -0.002, "DD-PBE0": -0.002, "r²SCAN": -0.002, "PBEsol": -0.001}, "spin_in_its_sphere_in_HSE06": {"s": -0.001, "p": -0.002, "d": 0.001}, "isotropic_a_MHz": {"HSE06": -9.81, "DD-PBE0": -9.47, "r²SCAN": -12.8, "PBEsol": -12.4}, "axial_b_MHz": {"HSE06": 0.28, "DD-PBE0": 0.28, "r²SCAN": 0.35, "PBEsol": 0.38}, "principal_values_in_HSE06_MHz": [-10.1, -10.0, -9.24], "axis_of_b_in_HSE06": "-0.15 0.32 0.93", "quadrupole_coupling_eQVzz/h_MHz": {"HSE06": 17.7, "DD-PBE0": 17.7, "r²SCAN": 17.4, "PBEsol": 17.6}, "η_in_HSE06": 0.82}], "agreement_between_methods": {"about": "Each is against HSE06. The overlap is 1 − Σ|s − s′|/Σ(|s| + |s′|) over all atoms, and is 1 where their spins are the same. The counts and the mean are over the shells above that have a principal value of 5 MHz or more in HSE06, and the mean is of the changes' sizes, in the principal value whose axis lies nearest to that of HSE06's largest. DD-PBE0 has nearly HSE06's share of exact exchange in this host, so their agreement is little test.", "DD-PBE0": {"overlap_of_the_atoms'_spins": 0.99, "shells_with_the_same_sign_of_a": "7 of 7", "same_strongest_shell": true, "mean_change_in_the_largest_principal_value_percent": 2}, "r²SCAN": {"overlap_of_the_atoms'_spins": 0.93, "shells_with_the_same_sign_of_a": "6 of 6", "same_strongest_shell": true, "mean_change_in_the_largest_principal_value_percent": 15}, "PBEsol": {"overlap_of_the_atoms'_spins": 0.82, "shells_with_the_same_sign_of_a": "7 of 7", "same_strongest_shell": true, "mean_change_in_the_largest_principal_value_percent": 18}}, "host_crystal": {"space_group": "C2/m", "primitive_cell_Å": ["0.0000 3.0398 0.0000", "-1.3888 0.0000 5.6410", "6.1283 -1.5199 0.0022"], "supercell_matrix": [[-2, -2, -1], [-4, 1, 0], [1, -1, -2]], "nearest_image_Å": 12.6}, "run_times": ["a rough start in PBEsol or PBEsol+U, an HSE06 relaxation, and the couplings in HSE06 and then in the three other methods, in VASP (171 atoms): 8,046 s on 32 vCPUs (Intel Xeon).", "a rough start in PBEsol or PBEsol+U and an HSE06 relaxation of the other state, in VASP (171 atoms): 3,858 s on 32 vCPUs (Intel Xeon)."]}